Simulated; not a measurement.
{"step": "(CH3)3CNH2* → (CH3)3CNH* + H*", "covered_by": "PhEt*, 3 in the cell, or 1.7 a nm²", "abbreviations": {"PhEt": "ethylbenzene, C8H10"}, "face": "Mo(110)", "about": "Part of a network of reactions for the thermal atomic layer deposition of Mo on itself. The slab was cut from the crystal at rev-vdW-DF2's lattice (a = 3.149 Å), and is 6.7 Å thick, with its lowest 50% of atoms held. In rev-vdW-DF2's tests of this slab with Cl, CO and an adatom, a finer k-mesh than the energies' moved an energy of adsorption by up to 0.03 eV (1.5%), a wider cell (where the site was the same) by 0.02 eV (0.8%), and more held layers by 0.02 eV (0.9%), where the percentages are of those energies' mean size. ", "method": "Plane-wave PAW DFT in our DFT code. rev-vdW-DF2 made the structures and vibrations, from starts that learned potentials proposed, and r²SCAN+rVV10, optB88-vdW and RPBE are single points on those structures. optB88-vdW is close kin to rev-vdW-DF2, so their agreement shows little. RPBE has no dispersion, so it binds large fragments too weakly, to the slab and to each other. A star marks what is adsorbed. Energies are electronic, with no zero-point energy unless they say so. PET-MAD ran with D3 dispersion. The slab is Mo100, with its lowest 50 atoms held, in a cell of 1.75 nm² by 25 Å, with a dipole correction. Its k-mesh is 2×2 shifted for structures and 3×3 for energies, which are extrapolated from a Gaussian smearing of 0.2 eV. Each energy had a search for lower electronic states. rev-vdW-DF2's also tested for a magnet, and the other methods have spin only where it found one. In a bond or a structure the slab's atoms are marked (s) and the layer's (l), and z is from the slab's highest atom under the layer alone. Atoms count as bonded within 1.22 times the sum of their covalent radii plus 0.1 Å, and hollows of different stacking aren't told apart. Wavenumbers are with the slab held still, so by the reduced mass the stretch of a bond to one of its atoms is too low, by up to about half where that atom is much the lighter. The layer is held still too, so the stretch of a heavy atom's bond to one of its light atoms can be several times too low. The layer's copies are spectators, and whatever the equation names is added to them. Every structure has that same count, which stay whole on the slab but are arranged anew, and its energy is taken against the layer alone, as its own search arranged it, which needn't be the lowest way. What is added can squeeze the spectators into the rest of a small cell, which can cost more than on a wide face at this coverage. Only a metal atom that is added, bare or in a complex, may bond to spectators, and not if one of its ligands is their like. Any other bond to one counts as another species, and so as another step. Whether such a layer would form, or last at a process's temperature, isn't tested here. Each reactant and product is at its lowest found, in a cell of its own with the whole layer.", "the_layer_alone_in_rev-vdW-DF2": {"copies_by_their_bonds": {"C to 1 Mo (×3); C to 2 Mo (×2); C to 3 Mo": 3}}, "search": "The learned potential PET-MAD began 18 scans and 40 guesses with the bonds half made, tried tops in 112 further arrangements of the spectators, and refined the lowest. DFT tried 3 of its lowest paths, and a lower one may exist. Moves between sites, of the spectators too, are taken to be faster than the step.", "known_errors": ["Against 15 barriers of small molecules on Ru, Rh, Ir and NiAl, derived from measurements (three are those of functionals that match molecular beams, one of them RPBE), the mean absolute error was 0.41 eV (46% of the mean size) in rev-vdW-DF2, 0.50 (55%) in r²SCAN+rVV10, 0.35 (39%) in optB88-vdW and 0.16 (18%) in RPBE. On average rev-vdW-DF2 put the 7 from the gas 0.56 eV (77%) too low, the 5 splittings on the surface 0.29 eV (31%) too low and the 3 recombinations 0.28 eV (22%) too high. In rev-vdW-DF2, 29 differences between them of over 0.2 eV (0.87 on average) were 58% off, and 86% had the right sign. So rev-vdW-DF2 missed our pass mark (0.2 eV and 25%, with differences under 50% off and 85% right in sign). RPBE met it. Trends between faces are barely tested. No measured case had a halogen, a precursor or a large ligand, or was on Mo or a silicide.", "That check is of clean faces. Among spectators only two values were checked, water's binding among O on Ru and CO's barrier to burning among O on Rh (with 0.44 of a layer, against the measured 0.5), and the mean absolute error was 0.18 eV (20% of the mean size) in rev-vdW-DF2, 0.33 (37%) in r²SCAN+rVV10, 0.18 (21%) in optB88-vdW and 0.27 (30%) in RPBE. These are too few for a pass.", "A lower arrangement may exist. A fragment that is no step's reactant has seldom had such a start.", "Of 161 random states and tops on covered faces, a search twice as long from another seed found one lower by over 0.1 eV for 29 (18%), by 1.12 eV at most, and only a higher one for 25. It found one for 1 of the 2 that had none.", "In 14 random cases with no spin in the narrower cells, VASP's r²SCAN+rVV10 gave the saddles' heights over their two ends within 0.008 eV of this program's on average (1.0% of their mean size), and 0.04 eV at worst."], "outcome": "The top is a saddle that was converged on DFT's forces, with a negative curvature along its mode. DFT relaxations from its two sides gave the structures before and after it. Those could stop at 0.05 eV/Å, so either may be a shelf and no true minimum.", "top_above_the_reactants_eV": {"covered": {"r²SCAN+rVV10": 0.91, "optB88-vdW": 1.03, "RPBE": 1.21}, "clean": {"rev-vdW-DF2": 0.67, "r²SCAN+rVV10": 0.68, "optB88-vdW": 0.75}}, "top_above_the_free_molecule_eV": {"covered": {"r²SCAN+rVV10": -0.28, "optB88-vdW": -0.26, "RPBE": 1.28, "signs": "differ, but only by RPBE's"}, "clean": {"rev-vdW-DF2": -0.67, "r²SCAN+rVV10": -0.81, "optB88-vdW": -0.65, "RPBE": 0.56}}, "rise_of_the_top_from_the_clean_face_eV": {"r²SCAN+rVV10": 0.53, "optB88-vdW": 0.39, "RPBE": 0.72, "signs": "agree"}, "rates": {"about": "By transition-state theory, at kT/h over the highest in free energy of the top and the two sides, with no tunnelling, diffusion or count of equivalent paths. Where two fragments meet, a constant is per site, and is to be multiplied by both coverages. The adsorbate's atoms vibrate harmonically on a rigid slab, with imaginary modes and those under 50 cm⁻¹ raised to that, which understates the entropy of what is loosely bound. They leave out the layer's own vibrations and the entropy of its arrangements. The products apart have no energy here, so no rise to them is counted.", "°C": [200, 300, 400], "forward": {"rev-vdW-DF2_zero_point_change_to_the_top_eV": -0.2, "rev-vdW-DF2_prefactor_over_the_top_at_300_°C_per_s": "3.9e+12", "log10_rate_constant_per_s": {"rev-vdW-DF2": [4.9, 6.3, 7.3], "r²SCAN+rVV10": [5.0, 6.4, 7.4], "optB88-vdW": [3.7, 5.3, 6.4], "RPBE": [1.8, 3.7, 5.1], "range": [3.2, 2.7, 2.3], "range_without_RPBE": [1.3, 1.1, 1.0]}}, "from_the_gas": {"about": "Of an ideal gas that is trapped at every collision, and then either leaves or takes this step, on 15 sites a nm². It assumes a free way to where the path begins, which may be a ready hole in the layer, so the real chance may be orders of magnitude lower.", "collisions_per_site_and_s_at_10_Pa": [9400.0, 8600.0, 7900.0], "log10_chance_per_collision_if_the_way_in_is_free": {"rev-vdW-DF2": [-0.9, -1.4, -1.7], "r²SCAN+rVV10": [-0.3, -0.8, -1.2], "optB88-vdW": [-0.5, -1.0, -1.4], "RPBE": [-16.7, -14.5, -12.9], "range": [16.4, 13.7, 11.7], "range_without_RPBE": [0.6, 0.6, 0.5]}}}, "in_rev-vdW-DF2": {"apart": {"(CH3)3CNH2*": "N to 1 Mo", "H*": "H to 3 Mo"}, "along_the_path": {"before": {"eV_against_the_top_on_the_structures_mesh": -0.56, "parting_N14–H16_Å": 1.03, "bonded": "N to 1 Mo"}, "top": {"eV_against_the_top_on_the_structures_mesh": 0.0, "parting_N14–H16_Å": 1.32, "bonded": "N to 2 Mo; H to 1 Mo"}, "after": {"eV_against_the_top_on_the_structures_mesh": -1.46, "parting_N14–H16_Å": 2.61, "bonded": "N to 2 Mo; H to 2 Mo"}}, "at_the_top": {"bonds_to_the_slab_Å": {"N14–Mo(s)": [2.32, 2.4], "H16–Mo(s)": [1.93]}, "own_bonds_Å": {"C1–C5": 1.53, "C5–C6": 1.54, "C5–C10": 1.52, "C5–N14": 1.51, "N14–H16": 1.32}, "bader_charge_e": -0.39, "bader_charges_e": {"C1": 0.02, "C5": 0.32, "C6": 0.01, "C10": -0.02, "N14": -1.05}, "work_function_eV": {"the_layer_alone": 3.58, "with_it": 3.31}, "wavenumbers_cm-1": "1281i 52 61 73 145 162 207 224 273 288 352 356 444 459 496 561 736 843 900 906 930 976 1009 1031 1162 1188 1209 1304 1325 1342 1366 1398 1423 1426 1434 1445 1455 1505 2798 2921 2922 2926 2980 2987 2993 3002 3013 3176", "to_the_nearest_spectators_Å": ["H4–H(l) 2.08", "H15–H(l) 2.46", "H11–H(l) 2.53"], "structure_Å": "C1 0.00 0.00 4.05; H2 -0.42 -0.28 5.03; H3 0.99 0.46 4.22; H4 -0.66 0.75 3.59; C5 0.12 -1.23 3.15; C6 1.08 -2.26 3.78; H7 1.19 -3.13 3.11; H8 0.69 -2.59 4.75; H9 2.08 -1.82 3.93; C10 -1.25 -1.87 2.93; H11 -1.16 -2.73 2.24; H12 -1.65 -2.25 3.89; H13 -1.96 -1.14 2.51; N14 0.71 -0.77 1.83; H15 1.33 0.03 2.06; H16 1.78 -1.43 1.44; Mo(s) 0.90 -2.17 -0.11; Mo(s) -0.12 0.32 -0.04; H(l) -1.80 1.99 2.37; H(l) 3.55 0.77 2.82; H(l) -3.15 -4.23 2.71"}}, "notes": ["Some of the clean face's values are from a cell of another width."], "doubts": ["The barrier to getting through the layer from the gas has no estimate here, and may be what limits this step."], "run_times": ["a search for a fragment's layers with the learned potential PET-MAD (226 atoms): 3,383 s on 16 vCPUs (AMD EPYC).", "anneals by molecular dynamics, and relaxations with a learned potential, and not DFT (154 atoms): 136 s on one shared H100.", "relaxations with a learned potential, and not DFT (154 atoms): 2 s on one shared H100.", "rev-vdW-DF2 relaxation of a slab in our DFT code, 5 runs (154 atoms): 256 to 709 s each on 16 vCPUs (AMD EPYC, Intel Xeon).", "a run of our DFT code that needed more memory, 2 runs (154 to 170 atoms): 186 to 352 s each on 16 vCPUs (AMD EPYC).", "rev-vdW-DF2 single point on a slab in our DFT code, with a search for lower electronic states, 2 runs (154 to 170 atoms): 259 to 289 s each on 32 vCPUs (AMD EPYC).", "a search for a fragment's poses with the learned potential PET-MAD (116 atoms): 726 s on 16 vCPUs (AMD EPYC).", "a search for a step's saddles with the learned potential PET-MAD, 2 runs (116 to 170 atoms): 1,632 to 2,829 s each on 16 vCPUs (Intel Xeon).", "a search for a fragment's poses among spectators with the learned potential PET-MAD (170 atoms): 603 s on 16 vCPUs (AMD EPYC).", "rev-vdW-DF2 search for a saddle and its ends in our DFT code, with the learned potential PET-MAD choosing the steps (170 atoms): 4,711 s on 16 vCPUs (Intel Xeon).", "rev-vdW-DF2 single point on a slab in our DFT code, with a search for lower electronic states, 2 runs (154 atoms): 61 to 548 s each on 16 vCPUs (AMD EPYC).", "r²SCAN+rVV10 single point on a slab in our DFT code, with a search for lower electronic states, 2 runs (154 to 170 atoms): 332 to 657 s each on 16 vCPUs (AMD EPYC, Intel Xeon).", "optB88-vdW single point on a slab in our DFT code, with a search for lower electronic states, 2 runs (154 to 170 atoms): 117 to 131 s each on 16 vCPUs (AMD EPYC).", "RPBE single point on a slab in our DFT code, with a search for lower electronic states, 2 runs (154 to 170 atoms): 88 to 92 s each on 16 vCPUs (AMD EPYC).", "rev-vdW-DF2 force constants of an adsorbate by finite differences in our DFT code, 3 runs (170 atoms): 1,737 to 4,025 s each on 16 vCPUs (AMD EPYC, Intel Xeon)."]}